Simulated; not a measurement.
{"formula": "NbBr5", "space_group": "P-1", "property": "the band gap in LAK, TASK, mTASK or HLE17, semilocal stand-ins for a hybrid", "method": {"name": "a meta-GGA made for gaps, starting from the crystal as relaxed in r²SCAN+rVV10", "program": "VASP 6.6.1", "settings": {"functional": "mTASK"}, "run_in": "mTASK", "in_general": "Each meta-GGA is self-consistent on the ground state's structure and magnetic order, without spin–orbit coupling. In our tests against measured gaps, mean errors for s–p semiconductors and wide-gap insulators were: TASK +0.1 and −0.5 eV, mTASK +0.4 and +0.5, LAK −0.2 and −2.4, HLE17 −0.3 and −1.7, and r²SCAN −0.6 and −2.5. All were low for oxides with empty d shells, and TASK averaged −0.7 in oxides and fluorides. VASP gives the levels, and our own scripts find the band edges. Any check in GPAW calls Libxc through a wrapper of our own for LAK and HLE17, and makes some of its PAW files afresh."}, "structure": {"cell": {"a": 6.485, "b": 7.067, "c": 9.614, "alpha": 108.93, "beta": 90.89, "gamma": 116.15}, "sites": [["Nb", "2i", 0.1073, 0.2225, 0.2236], ["Br", "2i", 0.0763, 0.8139, 0.5621], ["Br", "2i", 0.1236, 0.6156, 0.8516], ["Br", "2i", 0.2479, 0.1873, 0.9547], ["Br", "2i", 0.3105, 0.0051, 0.2484], ["Br", "2i", 0.4559, 0.5861, 0.3348]], "relaxed_in": "r²SCAN+rVV10", "starting_structure": "a measured one from the Crystallography Open Database"}, "values": {"band_gap_in_mTASK_in_eV": 2.27, "excess_of_the_least_direct_gap_over_the_band_gap_in_mTASK_in_eV": 0.05}, "notes_on_the_results": {"notes": ["Band gap in mTASK, by VASP, on the structure that r²SCAN+rVV10 gave: 2.27 eV, indirect, from a point near k = (0.15, −0.17, 0.04) to a point near k = (0.27, 0.2, −0.34). The least direct gap is 2.32 eV, at a point near k = (0.17, −0.15, 0.05). Here k is in the reciprocal axes of the conventional cell.", "Band gap in r²SCAN+rVV10 itself, by our DFT code in the ground state: 1.75 eV, indirect, from a point near k = (0.14, −0.15, 0.04) to a point near k = (0.28, 0.19, −0.35)."]}, "run_times": {"this_calculation": ["VASP, mTASK ground state and band-edge search (12 atoms, 32 k-points): 8.8 min on 16 vCPUs (Intel Xeon)."]}}